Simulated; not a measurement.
{"material": "amorphous Hf₀.₅La₀.₅O₁.₂₇N₀.₃₂ on InSb", "family": "amorphous insulators on silicon, germanium and other cubic channels", "design": {"channel": "InSb", "host": "La", "guest": "Hf", "share": 0.5, "nitrogen": 0.2}, "what": "one cell of amorphous Hf₀.₅La₀.₅O₁.₂₇N₀.₃₂", "formula": "Hf19La19N13O47", "method": "Quenched from the melt with the learned potential PET-MAD, which also gave the vibrations, and relaxed with its cell in r²SCAN (our DFT code). The gap with vibrations is from one snapshot, so its difference from the gap at rest is noisy. A gap is at Γ. It passes over one filled level for every 20 anions, and up to as many empty ones that are spread over fewer than ten atoms. The optical permittivity is from r²SCAN in VASP.", "check_against_measurements": {"summary": "This method failed its check, against internal photoemission from one group on 12 channels and photoemission from seven groups on silicon. Between channels, a change in the insulator's conduction edge over the channel's valence edge was 0.68 eV off (root mean square), where 0.5 was allowed and predicting no change gives 0.70. A change of insulator was 0.69 eV off for electrons, against 0.64, and 0.87 for holes, against 0.92. Without silica, both were about twice as far off as predicting no change. Against internal photoemission, the conduction edges of insulators other than silica lay 0.5 eV too low on silicon, on average, and 0.5 eV too high on germanium. Barriers for holes were 0.7 eV too high on average, and Al₂O₃'s and HfO₂'s on silicon 0.9 to 2.3 eV too high. Nine of the alloy channels weren't compared, SiGe among them. The channel's gap, which the barrier for electrons subtracts, is unchecked, as are the density, the permittivity and the bonds.", "properties": {}}, "caveats": ["By our own rule, a cell is partly crystallised if its cations' strongest Bragg peak is over half a perfect crystal's. Glassy ones have 0.15 to 0.4 of it, and some lie between.", "The hybrid's gaps of these glasses can miss those of real films by about 2 eV either way. Silica's is 9.9 eV against a measured 8.9 (Afanas'ev and Stesmans, 2000)."], "quench_ps": 13.8, "partly_crystallised": false, "density_g_cm3": 7.249, "optical_permittivity_zz": 4.442, "gap_ev": {"r2scan": 3.345, "hse06": 4.131, "dielectric_dependent_pbe0": 4.672, "dielectric_dependent_pbe0_with_vibrations": 4.729}, "cations": {"Hf": {"anions_around": 5.421, "median_bond_angstrom": 2.092}, "La": {"anions_around": 6.211, "median_bond_angstrom": 2.471}}, "largest_force_left_ev_angstrom": 0.044, "structure_from_learned_potential": {"lattice_angstrom": [[11.67, 0.0, 0.0], [0.0, 11.67, 0.0], [0.0, 0.0, 11.67]], "sites_fractional": [["Hf", 0.6865, 0.4523, 0.3517], ["O", 0.0237, 0.1135, 0.7121], ["N", 0.6125, 0.2524, 0.0334], ["La", 0.0272, 0.301, 0.1528], ["Hf", 0.7032, 0.3299, 0.6106], ["La", 0.4639, 0.4932, 0.5923], ["La", 0.1157, 0.7061, 0.9892], ["Hf", 0.7301, 0.6759, 0.5034], ["O", 0.8538, 0.0682, 0.4702], ["N", 0.3969, 0.3683, 0.9355], ["O", 0.4203, 0.1672, 0.2171], ["La", 0.4532, 0.8165, 0.6109], ["N", 0.7055, 0.0147, 0.0491], ["O", 0.5808, 0.4039, 0.2291], ["N", 0.9022, 0.6843, 0.5543], ["La", 0.6844, 0.8699, 0.2358], ["Hf", 0.0797, 0.1464, 0.8789], ["O", 0.1186, 0.6688, 0.1893], ["Hf", 0.2394, 0.3889, 0.8642], ["La", 0.2154, 0.4469, 0.3937], ["N", 0.7272, 0.8363, 0.4381], ["O", 0.8097, 0.4345, 0.2314], ["O", 0.2112, 0.3519, 0.2149], ["O", 0.7664, 0.4827, 0.5133], ["La", 0.5221, 0.1661, 0.4318], ["Hf", 0.0806, 0.753, 0.5463], ["O", 0.4342, 0.9374, 0.7585], ["O", 0.137, 0.3335, 0.5451], ["La", 0.4614, 0.5875, 0.9322], ["Hf", 0.3462, 0.0707, 0.8202], ["Hf", 0.2774, 0.9792, 0.457], ["O", 0.3952, 0.5709, 0.121], ["La", 0.5966, 0.9357, 0.8874], ["O", 0.8678, 0.1705, 0.1312], ["Hf", 0.5537, 0.0952, 0.1234], ["Hf", 0.1318, 0.9708, 0.6802], ["O", 0.148, 0.8799, 0.1037], ["Hf", 0.9493, 0.4546, 0.8961], ["O", 0.3104, 0.7911, 0.3264], ["N", 0.2283, 0.8557, 0.565], ["Hf", 0.7003, 0.395, 0.0891], ["O", 0.1924, 0.9947, 0.3067], ["O", 0.5807, 0.7477, 0.9332], ["O", 0.8353, 0.3443, 0.9752], ["O", 0.0206, 0.4853, 0.3764], ["La", 0.9397, 0.6083, 0.2498], ["La", 0.2753, 0.0443, 0.1192], ["O", 0.0309, 0.7908, 0.379], ["O", 0.0797, 0.3262, 0.9401], ["N", 0.9852, 0.9065, 0.6007], ["O", 0.3935, 0.55, 0.4128], ["O", 0.152, 0.5929, 0.5525], ["La", 0.4515, 0.6642, 0.2724], ["O", 0.9784, 0.5461, 0.034], ["La", 0.9659, 0.4809, 0.5752], ["Hf", 0.2804, 0.2643, 0.6263], ["N", 0.4369, 0.0934, 0.9641], ["N", 0.6361, 0.5223, 0.0073], ["O", 0.5008, 0.9358, 0.1656], ["O", 0.9673, 0.2235, 0.329], ["N", 0.1822, 0.0004, 0.8512], ["O", 0.599, 0.3565, 0.4689], ["O", 0.7458, 0.9013, 0.758], ["O", 0.9115, 0.0939, 0.9035], ["O", 0.1016, 0.7336, 0.7354], ["La", 0.9468, 0.9641, 0.0685], ["O", 0.4438, 0.9817, 0.4756], ["Hf", 0.2138, 0.5939, 0.7179], ["Hf", 0.8317, 0.1185, 0.294], ["O", 0.5949, 0.3752, 0.7363], ["Hf", 0.5268, 0.2651, 0.8648], ["N", 0.2163, 0.0944, 0.5747], ["Hf", 0.7674, 0.1646, 0.9788], ["O", 0.6546, 0.6174, 0.3513], ["O", 0.8702, 0.2969, 0.6319], ["O", 0.8529, 0.5724, 0.8193], ["La", 0.0234, 0.1796, 0.5124], ["O", 0.7996, 0.7283, 0.1636], ["O", 0.3733, 0.6556, 0.6985], ["La", 0.8936, 0.7686, 0.7488], ["O", 0.6646, 0.1704, 0.5794], ["O", 0.5947, 0.6676, 0.6035], ["O", 0.3734, 0.3054, 0.492], ["N", 0.2969, 0.4293, 0.7016], ["La", 0.401, 0.3603, 0.1406], ["O", 0.2223, 0.2225, 0.8013], ["N", 0.8776, 0.9563, 0.2664], ["Hf", 0.8873, 0.8982, 0.4407], ["O", 0.6767, 0.151, 0.8283], ["O", 0.1008, 0.1235, 0.0584], ["Hf", 0.1596, 0.8188, 0.2649], ["O", 0.4275, 0.1967, 0.7286], ["O", 0.0706, 0.4806, 0.7693], ["La", 0.7581, 0.6733, 0.9807], ["O", 0.947, 0.7985, 0.9499], ["O", 0.6562, 0.1142, 0.281], ["La", 0.8138, 0.0725, 0.6902], ["O", 0.2404, 0.5702, 0.8959]]}, "structure_after_r2scan": {"lattice_angstrom": [[11.466, 0.104, -0.086], [0.104, 12.258, 0.069], [-0.086, 0.069, 11.353]], "sites_fractional": [["Hf", 0.6953, 0.4478, 0.3661], ["O", 0.01, 0.1156, 0.7091], ["N", 0.6138, 0.2513, 0.0328], ["La", 0.0172, 0.2988, 0.1586], ["Hf", 0.6973, 0.2966, 0.6542], ["La", 0.4817, 0.4981, 0.5951], ["La", 0.1182, 0.6909, 0.9946], ["Hf", 0.728, 0.6805, 0.4931], ["O", 0.8671, 0.054, 0.4725], ["N", 0.3871, 0.3623, 0.9453], ["O", 0.4145, 0.1617, 0.2091], ["La", 0.4446, 0.8186, 0.5988], ["N", 0.7047, 0.0242, 0.0357], ["O", 0.5823, 0.3912, 0.2442], ["N", 0.9046, 0.7002, 0.5421], ["La", 0.6786, 0.8747, 0.2255], ["Hf", 0.0823, 0.1522, 0.8798], ["O", 0.1208, 0.6662, 0.2026], ["Hf", 0.2301, 0.3867, 0.8597], ["La", 0.2114, 0.462, 0.3948], ["N", 0.7222, 0.8372, 0.4251], ["O", 0.814, 0.4287, 0.2384], ["O", 0.1971, 0.3614, 0.2208], ["O", 0.7688, 0.5114, 0.514], ["La", 0.5248, 0.1738, 0.4348], ["Hf", 0.0863, 0.761, 0.5569], ["O", 0.441, 0.9412, 0.7491], ["O", 0.1326, 0.3483, 0.5446], ["La", 0.4616, 0.5671, 0.9294], ["Hf", 0.3546, 0.0774, 0.7937], ["Hf", 0.2717, 0.0013, 0.4534], ["O", 0.3881, 0.5513, 0.1178], ["La", 0.5762, 0.9155, 0.91], ["O", 0.8702, 0.1616, 0.1314], ["Hf", 0.5546, 0.1045, 0.1151], ["Hf", 0.1236, 0.9883, 0.675], ["O", 0.1613, 0.8621, 0.0959], ["Hf", 0.9444, 0.4519, 0.8984], ["O", 0.333, 0.7754, 0.3215], ["N", 0.2253, 0.8774, 0.5612], ["Hf", 0.6995, 0.3874, 0.0987], ["O", 0.2035, 0.9807, 0.292], ["O", 0.5662, 0.7348, 0.9653], ["O", 0.8407, 0.3409, 0.9882], ["O", 0.0098, 0.4911, 0.3841], ["La", 0.9355, 0.6118, 0.2558], ["La", 0.2835, 0.0265, 0.1], ["O", 0.0432, 0.8036, 0.3824], ["O", 0.0761, 0.3226, 0.9404], ["N", 0.9784, 0.8993, 0.6221], ["O", 0.4041, 0.5403, 0.4101], ["O", 0.1566, 0.6064, 0.5476], ["La", 0.4644, 0.6439, 0.2609], ["O", 0.9719, 0.5435, 0.036], ["La", 0.9592, 0.5007, 0.5864], ["Hf", 0.2814, 0.2757, 0.6145], ["N", 0.4446, 0.1054, 0.9411], ["N", 0.6428, 0.5142, 0.0151], ["O", 0.4908, 0.9487, 0.1236], ["O", 0.9522, 0.2216, 0.334], ["N", 0.1903, 0.0164, 0.8433], ["O", 0.6191, 0.3531, 0.4963], ["O", 0.7371, 0.8905, 0.7795], ["O", 0.9155, 0.0883, 0.9038], ["O", 0.1029, 0.7178, 0.7416], ["La", 0.9518, 0.958, 0.063], ["O", 0.4395, 0.9984, 0.4748], ["Hf", 0.2231, 0.5901, 0.7173], ["Hf", 0.8308, 0.107, 0.296], ["O", 0.5796, 0.384, 0.7512], ["Hf", 0.5138, 0.2664, 0.8731], ["N", 0.2051, 0.1123, 0.5679], ["Hf", 0.7738, 0.1665, 0.9744], ["O", 0.6606, 0.6075, 0.3412], ["O", 0.8658, 0.3217, 0.6436], ["O", 0.8534, 0.5663, 0.8101], ["La", 0.003, 0.212, 0.5261], ["O", 0.7924, 0.7324, 0.1618], ["O", 0.3777, 0.6573, 0.7026], ["La", 0.8907, 0.7648, 0.7551], ["O", 0.675, 0.1543, 0.5765], ["O", 0.5922, 0.6788, 0.5961], ["O", 0.371, 0.3062, 0.4726], ["N", 0.3034, 0.4322, 0.6959], ["La", 0.3895, 0.3539, 0.1562], ["O", 0.2203, 0.2313, 0.7917], ["N", 0.8739, 0.9517, 0.2612], ["Hf", 0.888, 0.8902, 0.4387], ["O", 0.7, 0.1932, 0.8065], ["O", 0.1069, 0.1211, 0.0558], ["Hf", 0.1769, 0.8121, 0.2666], ["O", 0.4322, 0.2034, 0.708], ["O", 0.075, 0.4777, 0.7779], ["La", 0.7536, 0.6621, 0.9832], ["O", 0.9494, 0.7916, 0.9547], ["O", 0.6537, 0.1069, 0.279], ["La", 0.8102, 0.0442, 0.692], ["O", 0.2455, 0.562, 0.898]]}, "run_times": ["r²SCAN and HSE06 on the channel's crystal in our DFT code (8 atoms): 59 s on 16 vCPUs (AMD EPYC).", "melt, quench and vibrations of the glass with PET-MAD, 6 runs (98 atoms): 749 to 2,158 s each on 4 vCPUs (AMD EPYC, Intel Xeon).", "r²SCAN relaxation of the glass in our DFT code, 6 runs (98 atoms): 384 to 1,051 s each on 16 vCPUs (AMD EPYC, Intel Xeon).", "levels of the glass in our DFT code, once with HSE06 and twice with dielectric-dependent PBE0, 6 runs (98 atoms): 467 to 2,624 s each on 16 vCPUs (AMD EPYC, Intel Xeon).", "melt and quench of the insulator on the channel with PET-MAD, 10 runs (270 atoms): 1,353 to 10,587 s each on 16 vCPUs (AMD EPYC).", "r²SCAN relaxation of the stack in our DFT code, 10 runs (270 atoms): 791 to 1,248 s each on 16 vCPUs (AMD EPYC, Intel Xeon)."]}